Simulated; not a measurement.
{"formula": "Ag2WO4", "space_group": "Fd-3m", "property": "refractive index and optical absorption", "method": {"name": "r²SCAN by independent particles, moved to HSE06's gap, without excitons, local fields, phonons or spin–orbit coupling", "program": "dft", "known_error": "In our tests on 54 crystals with direct gaps over 1.2 eV, it missed the refractive index measured below the gap by 3% on average, while Abbe numbers were about a quarter too high, and absorption near the edge was often only half the measured."}, "notes": ["If p, d or f levels of W form a band edge, spin–orbit coupling mixes them, which can brighten a weak or forbidden transition, though not one that parity forbids.", "The onsets share the error of HSE06's gap. In our tests on 25 oxides of early transition metals to which it gave 2 to 4 eV, HSE06 missed the measured gap, mostly an edge of absorption, by 0.4 eV on average, and was usually too wide.", "The remaining notes are on the crystal's structure and ground state.", "r²SCAN puts Cu's and Ag's filled d levels too high, so such a compound's gap is typically 0.8 to 1.5 eV too narrow, and can close."], "caution": "Some of these results are doubtful; see the notes after them.", "values": {"refractive_index_at_long_wavelengths": 2.08, "electronic_permittivity": 4.32, "refractive_index_at_589_nm": 2.13, "abbe_number": 28, "onset_of_direct_absorption_at_1_per_μm_eV": 4.29, "onset_above_band_gap_eV": 0.98, "onset_of_direct_absorption_at_10_per_μm_eV": 4.95, "direct_absorption_at_589_nm_per_μm": 0, "efficiency_of_an_ideal_solar_cell_0.5_μm_thick_by_direct_absorption_percent": 0.0}, "structure": {"origin_choice": 2, "cell": {"a": 9.345}, "sites": [["Ag", "16c", 0, 0, 0], ["W", "8b", 0.375, 0.375, 0.375], ["O", "32e", 0.2646, 0.2646, 0.2646]], "relaxed_in": "r²SCAN", "starting_structure": "a calculated one from the Open Quantum Materials Database"}, "ground_state": {"method": "r²SCAN", "program": "dft", "energy_above_hull_meV_per_atom": 16, "magnetic_order": "none"}, "notes_on_the_results": {"notes": ["Every transition is moved up by 1.19 eV, which makes the least direct gap 3.31 eV, as in HSE06. That is also its band gap.", "The transition across r²SCAN's least direct gap, at Γ, is forbidden or nearly so: its Kane energy 2|p|²/m is under 0.01 eV. The first transition at that point whose mean Kane energy is 1 eV or more lies 1.69 eV higher.", "Direct absorption that is under 1 per μm, but can still matter in a thick piece, begins at the least direct gap of 3.31 eV.", "Up to 10 eV, the mean ε₂, smoothed by 0.1 eV, has peaks of 4.5 at 5.7 eV, 7.3 at 6.6 eV, 6.2 at 7.2 eV and 5.2 at 8.7 eV.", "Spin–orbit coupling, which is left out, narrows the least direct gap by 0.09 eV, and may move the onsets by as much.", "The remaining notes are on the crystal's structure and ground state.", "The crystal lies 16 meV per atom above another structure of this formula, one from the Materials Project in space group Pnnm."]}, "run_times": {"this_property": ["HSE06 single point (14 atoms, 4×4×4 k-mesh): 18 s on 16 vCPUs (Intel Xeon).", "r²SCAN single point with independent-particle optics, 2 runs (14 atoms, 5×5×5 k-mesh): 10 s (1 k-point for the optics, 31 empty bands) and 58 s (54 empty bands, k·p interpolation between the k-points) on 4 vCPUs (AMD EPYC).", "Together these used 9.3 vCPU-minutes."]}}